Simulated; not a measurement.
{"material": "Al₀.₆₂₅Ga₀.₃₇₅As/Ge on Ge(110)", "family": "junctions between semiconductors of different families", "design": {"substrate": "Ge", "face": "110", "first": "Al0.625Ga0.375As", "second": "Ge"}, "junction": "Al₀.₆₂₅Ga₀.₃₇₅As/Ge on Ge(110)", "substrate": "Ge", "face": "110", "method": "VASP. Each layer is strained to the substrate's lattice and relaxed in r²SCAN+rVV10. Its band edges are HSE06's, plus the shift that spin–orbit coupling gives the valence edge in r²SCAN. A superlattice of the two, relaxed in r²SCAN, lines them up. An alloy's conduction edge is the centre of its lowest unfolded valley. Its valence edge comes from the centre of its cell's three top levels, split again by the standard three-band formula, with its parents' calculated splitting under this strain and the cell's own strength of spin–orbit coupling.", "check_against_measurements": {"summary": "Against 14 measured junctions between families, the barrier for holes missed by 0.38 eV on average and by up to 0.75. Ten have germanium or its tin alloy as one side, six of them from one laboratory, and all ten steps came out too large in size. Only two join a III–V to a II–VI, and both came out about 0.2 eV too small. The other two, with silicon and copper chloride, came out 0.6 eV too small, and silicon-rich layers were left out of these rules after that was seen. Ten were measured on (001), where the offset depends on the interface's make-up, and all were calculated on (110). Barriers for electrons missed by 0.34 on average, their changes were no better than predicting none, and the gaps weren't scored.", "properties": {"barrier for holes": {"bar": "missed, with values 0.38 eV off on average against a bar of 0.34, though its error in a change is 0.17 where predicting no change has 0.49", "least_change_taken_as_resolved": "0.65 eV"}}, "failed": {"barrier for electrons": "an error in a change of 0.34 eV, against a bar of 0.17 and 0.33 for predicting no change"}}, "limits": "The atoms are at rest and the interfaces abrupt. Each layer is taken as coherent and uniform, whether or not it could be grown so. This method's gaps are mostly too small, by up to about 0.3 eV in cubic III–V compounds, 0.5 in cubic II–VI ones and 0.9 in ZnO, so it can close a narrow gap that is really open. Real interfaces between families mix and dope each other, which is left out. Against the centre of the top levels in cells of 256 atoms, in r²SCAN without spin–orbit coupling, an alloy's valence edge was mostly within 0.04 eV, but up to 0.12 too low in alloys of very unlike anions, whose highest, partly localised level lay up to 0.18 above it. The small cell also mixes the valleys, so the conduction edge can lie 0.3 eV above the cell's lowest level, and is then uncertain by about 0.1.", "definition": "A barrier is the step in energy that a carrier meets in passing from the first layer into the second, as the mean of the superlattice's two interfaces. For electrons it is the second layer's conduction edge less the first's, and for holes the first layer's valence edge less the second's.", "barriers_eV": {"HSE06": {"electrons": -0.239, "holes": -0.997}, "HSE06 with spin–orbit coupling": {"electrons": -0.239, "holes": -0.994}}, "alignment_as_calculated": "of type I, with both carriers in the second layer, though its smaller barrier is near enough to zero for the method's error to change the type", "first_layer": {"material": "Al0.625Ga0.375As", "cell": "one special quasirandom structure of 32 atoms", "unstrained_a_by_Vegards_law_A": 5.66, "mean_strain_in_plane_percent": -0.18, "strain_along_growth_axis_percent": 0.13, "mean_tensile_stress_in_plane_GPa": -0.3, "mean_bond_lengths_A": {"Al–As": 2.449, "Ga–As": 2.45}, "band_gap_eV": {"HSE06": 2.048, "HSE06 with spin–orbit coupling": 1.95}, "HSE06_valleys_above_conduction_edge_eV": {"X": [0.01, 0.01, 0.0], "Δ": [0.1, 0.1, 0.08], "Γ": [0.23], "L": [0.37, 0.38, 0.34, 0.34]}, "splitting_of_top_two_valence_bands_from_its_parents_under_this_strain_eV": 0.015, "small_cells_own_highest_level_above_the_valence_edge_eV": -0.0, "structure_before_relaxing": {"cell_A": [[7.99, 0.0, 0.0], [0.0, 11.3, 0.0], [0.0, 0.0, 8.013]], "symbols": ["Al", "As", "Al", "As", "Al", "As", "Al", "As", "Al", "As", "Al", "As", "Ga", "As", "Ga", "As", "Al", "As", "Al", "As", "Ga", "As", "Al", "As", "Ga", "As", "Al", "As", "Ga", "As", "Ga", "As"], "positions_A": [[0.0, 0.0, 1.002], [0.0, 1.412, 3.005], [1.998, 2.825, 3.005], [1.998, 4.238, 1.002], [0.0, 0.0, 5.008], [0.0, 1.412, 7.011], [1.998, 2.825, 7.011], [1.998, 4.238, 5.008], [0.0, 5.65, 1.002], [0.0, 7.062, 3.005], [1.998, 8.475, 3.005], [1.998, 9.888, 1.002], [0.0, 5.65, 5.008], [0.0, 7.062, 7.011], [1.998, 8.475, 7.011], [1.998, 9.888, 5.008], [3.995, 0.0, 1.002], [3.995, 1.412, 3.005], [5.993, 2.825, 3.005], [5.993, 4.238, 1.002], [3.995, 0.0, 5.008], [3.995, 1.412, 7.011], [5.993, 2.825, 7.011], [5.993, 4.238, 5.008], [3.995, 5.65, 1.002], [3.995, 7.062, 3.005], [5.993, 8.475, 3.005], [5.993, 9.888, 1.002], [3.995, 5.65, 5.008], [3.995, 7.062, 7.011], [5.993, 8.475, 7.011], [5.993, 9.888, 5.008]]}, "structure_after_relaxing": {"cell_A": [[7.99, 0.0, 0.0], [0.0, 11.3, 0.0], [0.0, 0.0, 8.015]], "symbols": ["Al", "As", "Al", "As", "Al", "As", "Al", "As", "Al", "As", "Al", "As", "Ga", "As", "Ga", "As", "Al", "As", "Al", "As", "Ga", "As", "Al", "As", "Ga", "As", "Al", "As", "Ga", "As", "Ga", "As"], "positions_A": [[0.0, -0.001, 0.999], [0.0, 1.412, 3.006], [1.999, 2.828, 3.006], [1.997, 4.236, 1.001], [0.0, 0.003, 5.013], [0.0, 1.415, 7.014], [1.999, 2.828, 7.013], [1.998, 4.236, 5.01], [-0.0, 5.652, 1.005], [0.0, 7.064, 3.006], [1.998, 8.471, 3.006], [1.997, 9.885, 1.004], [-0.0, 5.654, 5.01], [-0.0, 7.061, 7.014], [1.998, 8.475, 7.011], [1.996, 9.886, 5.007], [3.995, -0.003, 0.999], [3.995, 1.411, 3.004], [5.992, 2.828, 3.006], [5.994, 4.236, 1.001], [3.995, -0.002, 5.012], [3.995, 1.414, 7.014], [5.992, 2.828, 7.013], [5.993, 4.236, 5.01], [3.995, 5.652, 1.003], [3.995, 7.063, 3.006], [5.992, 8.471, 3.006], [5.993, 9.885, 1.004], [3.995, 5.652, 5.008], [3.995, 7.061, 7.013], [5.992, 8.475, 7.011], [5.994, 9.886, 5.007]]}}, "second_layer": {"material": "Ge", "cell": "four atoms", "unstrained_a_by_Vegards_law_A": 5.65, "mean_strain_in_plane_percent": 0.0, "strain_along_growth_axis_percent": -0.0, "mean_tensile_stress_in_plane_GPa": -0.1, "mean_bond_lengths_A": {"Ge–Ge": 2.447}, "band_gap_eV": {"HSE06": 0.812, "HSE06 with spin–orbit coupling": 0.716}, "HSE06_valleys_above_conduction_edge_eV": {"L": [-0.0, -0.0, 0.0, 0.0], "Γ": [0.09], "Δ": [0.24, 0.24, 0.24], "X": [0.44, 0.44, 0.44]}, "r2SCAN_splitting_of_top_two_valence_bands_eV": 0.0, "structure_before_relaxing": {"cell_A": [[3.995, 0.0, 0.0], [0.0, 5.65, 0.0], [0.0, 0.0, 3.995]], "symbols": ["Ge", "Ge", "Ge", "Ge"], "positions_A": [[0.0, 0.0, 0.999], [0.0, 1.412, 2.996], [1.998, 2.825, 2.996], [1.998, 4.238, 0.999]]}, "structure_after_relaxing": {"cell_A": [[3.995, 0.0, 0.0], [0.0, 5.65, 0.0], [0.0, 0.0, 3.995]], "symbols": ["Ge", "Ge", "Ge", "Ge"], "positions_A": [[0.0, 0.0, 0.999], [0.0, 1.412, 2.996], [1.998, 2.825, 2.996], [1.998, 4.238, 0.999]]}}, "superlattice_before_relaxing": {"cell_A": [[7.99, 0.0, 0.0], [0.0, 11.3, 0.0], [0.0, 0.0, 32.011]], "symbols": ["Al", "As", "Al", "As", "Al", "As", "Al", "As", "Al", "As", "Al", "As", "Ga", "As", "Ga", "As", "Al", "As", "Al", "As", "Ga", "As", "Al", "As", "Ga", "As", "Al", "As", "Ga", "As", "Ga", "As", "Al", "As", "Al", "As", "Al", "As", "Al", "As", "Al", "As", "Al", "As", "Ga", "As", "Ga", "As", "Al", "As", "Al", "As", "Ga", "As", "Al", "As", "Ga", "As", "Al", "As", "Ga", "As", "Ga", "As", "Ge", "Ge", "Ge", "Ge", "Ge", "Ge", "Ge", "Ge", "Ge", "Ge", "Ge", "Ge", "Ge", "Ge", "Ge", "Ge", "Ge", "Ge", "Ge", "Ge", "Ge", "Ge", "Ge", "Ge", "Ge", "Ge", "Ge", "Ge", "Ge", "Ge", "Ge", "Ge", "Ge", "Ge", "Ge", "Ge", "Ge", "Ge", "Ge", "Ge", "Ge", "Ge", "Ge", "Ge", "Ge", "Ge", "Ge", "Ge", "Ge", "Ge", "Ge", "Ge", "Ge", "Ge", "Ge", "Ge", "Ge", "Ge", "Ge", "Ge", "Ge", "Ge", "Ge", "Ge"], "positions_A": [[0.0, 11.299, 0.999], [0.0, 1.412, 3.006], [1.999, 2.828, 3.006], [1.997, 4.236, 1.001], [0.0, 0.003, 5.013], [0.0, 1.415, 7.014], [1.999, 2.828, 7.013], [1.998, 4.236, 5.01], [7.99, 5.652, 1.005], [0.0, 7.064, 3.006], [1.998, 8.471, 3.006], [1.997, 9.885, 1.004], [7.99, 5.654, 5.01], [7.99, 7.061, 7.014], [1.998, 8.475, 7.011], [1.996, 9.886, 5.007], [3.995, 11.297, 0.999], [3.995, 1.411, 3.004], [5.992, 2.828, 3.006], [5.994, 4.236, 1.001], [3.995, 11.298, 5.012], [3.995, 1.414, 7.014], [5.992, 2.828, 7.013], [5.993, 4.236, 5.01], [3.995, 5.652, 1.003], [3.995, 7.063, 3.006], [5.992, 8.471, 3.006], [5.993, 9.885, 1.004], [3.995, 5.652, 5.008], [3.995, 7.061, 7.013], [5.992, 8.475, 7.011], [5.994, 9.886, 5.007], [0.0, 11.299, 9.014], [0.0, 1.412, 11.021], [1.999, 2.828, 11.021], [1.997, 4.236, 9.016], [0.0, 0.003, 13.028], [0.0, 1.415, 15.029], [1.999, 2.828, 15.028], [1.998, 4.236, 13.026], [7.99, 5.652, 9.02], [0.0, 7.064, 11.021], [1.998, 8.471, 11.021], [1.997, 9.885, 9.019], [7.99, 5.654, 13.025], [7.99, 7.061, 15.029], [1.998, 8.475, 15.026], [1.996, 9.886, 13.022], [3.995, 11.297, 9.014], [3.995, 1.411, 11.019], [5.992, 2.828, 11.021], [5.994, 4.236, 9.016], [3.995, 11.298, 13.027], [3.995, 1.414, 15.029], [5.992, 2.828, 15.028], [5.993, 4.236, 13.026], [3.995, 5.652, 9.018], [3.995, 7.063, 11.021], [5.992, 8.471, 11.021], [5.993, 9.885, 9.019], [3.995, 5.652, 13.024], [3.995, 7.061, 15.028], [5.992, 8.475, 15.026], [5.994, 9.886, 13.022], [7.99, 0.0, 17.029], [7.99, 1.412, 19.027], [1.998, 2.825, 19.027], [1.998, 4.238, 17.029], [7.99, 0.0, 21.024], [7.99, 1.412, 23.022], [1.998, 2.825, 23.022], [1.998, 4.238, 21.024], [7.99, 0.0, 25.019], [7.99, 1.412, 27.017], [1.998, 2.825, 27.017], [1.998, 4.238, 25.019], [7.99, 0.0, 29.014], [7.99, 1.412, 31.012], [1.998, 2.825, 31.012], [1.998, 4.238, 29.014], [7.99, 5.65, 17.029], [7.99, 7.062, 19.027], [1.998, 8.475, 19.027], [1.998, 9.888, 17.029], [7.99, 5.65, 21.024], [7.99, 7.062, 23.022], [1.998, 8.475, 23.022], [1.998, 9.888, 21.024], [7.99, 5.65, 25.019], [7.99, 7.062, 27.017], [1.998, 8.475, 27.017], [1.998, 9.888, 25.019], [7.99, 5.65, 29.014], [7.99, 7.062, 31.012], [1.998, 8.475, 31.012], [1.998, 9.888, 29.014], [3.995, 0.0, 17.029], [3.995, 1.412, 19.027], [5.993, 2.825, 19.027], [5.993, 4.238, 17.029], [3.995, 0.0, 21.024], [3.995, 1.412, 23.022], [5.993, 2.825, 23.022], [5.993, 4.238, 21.024], [3.995, 0.0, 25.019], [3.995, 1.412, 27.017], [5.993, 2.825, 27.017], [5.993, 4.238, 25.019], [3.995, 0.0, 29.014], [3.995, 1.412, 31.012], [5.993, 2.825, 31.012], [5.993, 4.238, 29.014], [3.995, 5.65, 17.029], [3.995, 7.062, 19.027], [5.993, 8.475, 19.027], [5.993, 9.888, 17.029], [3.995, 5.65, 21.024], [3.995, 7.062, 23.022], [5.993, 8.475, 23.022], [5.993, 9.888, 21.024], [3.995, 5.65, 25.019], [3.995, 7.062, 27.017], [5.993, 8.475, 27.017], [5.993, 9.888, 25.019], [3.995, 5.65, 29.014], [3.995, 7.062, 31.012], [5.993, 8.475, 31.012], [5.993, 9.888, 29.014]]}, "superlattice_after_relaxing": {"cell_A": [[7.99, 0.0, 0.0], [0.0, 11.3, 0.0], [0.0, 0.0, 32.011]], "symbols": ["Al", "As", "Al", "As", "Al", "As", "Al", "As", "Al", "As", "Al", "As", "Ga", "As", "Ga", "As", "Al", "As", "Al", "As", "Ga", "As", "Al", "As", "Ga", "As", "Al", "As", "Ga", "As", "Ga", "As", "Al", "As", "Al", "As", "Al", "As", "Al", "As", "Al", "As", "Al", "As", "Ga", "As", "Ga", "As", "Al", "As", "Al", "As", "Ga", "As", "Al", "As", "Ga", "As", "Al", "As", "Ga", "As", "Ga", "As", "Ge", "Ge", "Ge", "Ge", "Ge", "Ge", "Ge", "Ge", "Ge", "Ge", "Ge", "Ge", "Ge", "Ge", "Ge", "Ge", "Ge", "Ge", "Ge", "Ge", "Ge", "Ge", "Ge", "Ge", "Ge", "Ge", "Ge", "Ge", "Ge", "Ge", "Ge", "Ge", "Ge", "Ge", "Ge", "Ge", "Ge", "Ge", "Ge", "Ge", "Ge", "Ge", "Ge", "Ge", "Ge", "Ge", "Ge", "Ge", "Ge", "Ge", "Ge", "Ge", "Ge", "Ge", "Ge", "Ge", "Ge", "Ge", "Ge", "Ge", "Ge", "Ge", "Ge", "Ge"], "positions_A": [[0.0, 11.26, 1.01], [0.0, 1.333, 3.038], [2.001, 2.74, 3.013], [2.003, 4.185, 1.025], [0.0, -0.073, 5.035], [0.0, 1.341, 7.028], [1.999, 2.751, 7.01], [1.998, 4.16, 5.009], [7.99, 5.606, 1.01], [0.0, 6.98, 3.036], [2.0, 8.381, 3.02], [1.997, 9.831, 1.032], [7.99, 5.577, 5.034], [7.99, 6.987, 7.031], [1.998, 8.401, 7.014], [1.995, 9.81, 5.01], [3.995, 11.257, 1.009], [3.995, 1.329, 3.036], [5.99, 2.74, 3.013], [5.988, 4.185, 1.025], [3.995, 11.22, 5.036], [3.995, 1.339, 7.029], [5.991, 2.751, 7.01], [5.992, 4.16, 5.009], [3.995, 5.628, 0.976], [3.995, 6.977, 3.028], [5.99, 8.381, 3.02], [5.993, 9.831, 1.032], [3.995, 5.577, 5.028], [3.995, 6.987, 7.026], [5.992, 8.401, 7.014], [5.996, 9.81, 5.01], [-0.0, 11.223, 9.021], [-0.0, 1.336, 11.024], [1.999, 2.748, 11.004], [1.996, 4.159, 9.007], [-0.0, -0.091, 13.016], [-0.0, 1.359, 14.997], [1.996, 2.786, 15.022], [1.998, 4.153, 12.997], [7.99, 5.574, 9.028], [-0.0, 6.986, 11.025], [1.998, 8.392, 11.009], [1.997, 9.811, 9.016], [7.99, 5.568, 13.026], [7.99, 7.02, 15.005], [1.999, 8.451, 15.048], [1.994, 9.799, 13.0], [3.995, 11.22, 9.021], [3.995, 1.334, 11.022], [5.991, 2.748, 11.004], [5.994, 4.159, 9.007], [3.995, 11.203, 13.02], [3.995, 1.361, 14.997], [5.994, 2.786, 15.022], [5.993, 4.153, 12.997], [3.995, 5.575, 9.025], [3.995, 6.986, 11.025], [5.992, 8.392, 11.009], [5.993, 9.811, 9.016], [3.995, 5.568, 13.024], [3.995, 7.019, 15.005], [5.991, 8.451, 15.048], [5.996, 9.799, 13.0], [7.99, 0.021, 17.063], [7.99, 1.508, 19.014], [1.998, 2.923, 19.024], [1.999, 4.265, 16.985], [7.99, 0.083, 21.009], [7.99, 1.493, 23.011], [1.998, 2.907, 23.025], [1.998, 4.317, 21.028], [7.99, 0.081, 25.01], [7.99, 1.493, 27.008], [1.997, 2.907, 27.026], [1.997, 4.318, 25.024], [7.99, 0.098, 29.012], [7.99, 1.438, 31.054], [1.998, 2.847, 30.969], [1.995, 4.332, 29.022], [7.99, 5.673, 17.061], [7.99, 7.154, 19.012], [1.997, 8.566, 19.031], [1.998, 9.912, 16.995], [7.99, 5.731, 21.009], [7.99, 7.142, 23.009], [1.998, 8.556, 23.025], [1.998, 9.97, 21.029], [7.99, 5.732, 25.01], [7.99, 7.145, 27.007], [1.998, 8.558, 27.026], [1.998, 9.968, 25.023], [7.99, 5.749, 29.01], [7.99, 7.084, 31.054], [1.993, 8.497, 30.971], [1.999, 9.985, 29.021], [3.995, 0.022, 17.06], [3.995, 1.508, 19.013], [5.993, 2.923, 19.024], [5.991, 4.265, 16.985], [3.995, 0.083, 21.009], [3.995, 1.494, 23.01], [5.993, 2.907, 23.025], [5.993, 4.317, 21.028], [3.995, 0.082, 25.009], [3.995, 1.494, 27.007], [5.993, 2.907, 27.026], [5.993, 4.318, 25.024], [3.995, 0.1, 29.011], [3.995, 1.438, 31.054], [5.992, 2.847, 30.969], [5.995, 4.332, 29.022], [3.995, 5.675, 17.062], [3.995, 7.155, 19.013], [5.993, 8.566, 19.031], [5.992, 9.912, 16.995], [3.995, 5.731, 21.009], [3.995, 7.142, 23.01], [5.993, 8.556, 23.025], [5.993, 9.97, 21.029], [3.995, 5.731, 25.011], [3.995, 7.145, 27.008], [5.993, 8.558, 27.026], [5.993, 9.968, 25.023], [3.995, 5.741, 29.007], [3.995, 7.093, 31.041], [5.997, 8.497, 30.971], [5.992, 9.985, 29.021]]}, "run_times": ["r²SCAN+rVV10 relaxation of a strained layer in VASP, 2 runs (4 to 32 atoms): 65 to 531 s each on 16 vCPUs (AMD EPYC, Intel Xeon).", "r²SCAN and HSE06 levels of a strained layer in VASP, 2 runs (4 to 32 atoms): 246 to 722 s each on 16 vCPUs (Intel Xeon).", "r²SCAN levels of a strained layer, without and with spin–orbit coupling, in VASP, 2 runs (4 to 32 atoms): 62 to 368 s each on 16 vCPUs (Intel Xeon).", "r²SCAN relaxation of the superlattice in VASP (128 atoms): 1,060 s on 60 vCPUs (Intel Xeon)."]}